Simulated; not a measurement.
{"molecule": "PH2Cl", "what": "The cross section and rate for the ionisation of chlorophosphine by electrons, with its polarisability, in the gas", "formula": "H2ClP", "about": "Each species is calculated as one molecule in vacuum, in its lowest form found. Molecules are chosen to fill series, and some have never been made.", "series": ["The ions of MH2Cl, in the gas", "The ions of PClX2, in the gas", "The ions of PH2X, in the gas", "The ions of PHₙCl, in the gas", "The ions of PH₃₋ₙClₙ, in the gas"], "method": {"structure": "The lowest form found of the neutral, a singlet, from starts that the learned potential OrbMol-v2 proposed. It was relaxed in ωB97X-D3(BJ), in PySCF.", "cross_section": "The binary-encounter-Bethe (BEB) model of Kim and Rudd (Phys. Rev. A 50, 3954), a formula with no fitted constant, on the binding and kinetic energies of Hartree–Fock orbitals from PySCF 2.15.1. Those are in def2-TZVP. The level with the largest share (95%) of the orbital that ωB97X-D3(BJ)'s ion lacks is moved to ωB97M-V's vertical ionisation energy, as is any that lies above that, and the others keep Hartree–Fock's energies, which are often too deep. The rates depend strongly on those levels, so they're rougher than the peak. It's the total over all the ions that a collision gives, but leaves out excitation followed by autoionisation. Orbitals of like energies are listed together. Atoms beyond Ne have that basis uncontracted, and SBKJC core potentials, after Huo and Kim (Chem. Phys. Lett. 319, 576). Ionisation from those cores is left out.", "on_G₀W₀'s_levels": "The same sum, on ωB97X-D3(BJ)'s orbitals in that basis, with their binding energies from PySCF's G₀W₀ (density-fitted, by analytic continuation), and with no level moved. Each estimates a band of the photoelectron spectrum, without spin–orbit coupling, though beyond about 20 eV a real band often breaks up into satellites. Levels that DFT puts deeper than 40 eV only keep DFT's energies, and are marked so. A level's make-up is Löwdin's, in the free atoms' orbitals.", "dipole_and_polarisability": "ωB97M-V without its VV10 term, in PySCF, with all electrons in x2c-TZVPPall and diffuse functions. The polarisability is the electronic part alone, from the dipole in small static fields."}, "checks_against_measurements": ["On 13 measured peak cross sections of main-group molecules (etchants, CO2 and halides of Si, Ga, Ge and Sn), BEB on Hartree–Fock's levels is off by a mean of 1.54 Å² (20.6%), and it misses the limits that were set beforehand (20% in values, 50% in their differences, and 85% of those with the right sign). Its mean signed error is -9.8%, and its largest is 3.71 Å². Its differences between related molecules are 38% off, and 10 of the 11 that are clearly not zero have the right sign. On those 13, BEB on G₀W₀'s levels is off by 22.7%, and misses the limits too. On 7 more (alcohols, oxides of nitrogen and C2H2), which are too few to judge, the two are off by 12.5% and 20.6%, or 16.1% and 19.5% with a rough value for SiMe4.", "The rates, and the cross sections away from the peak, aren't checked.", "On 240 measured photoelectron bands up to 20 eV, of 50 small closed-shell molecules with no metal (matched in order), G₀W₀ is off by a mean of 0.24 eV (1.6%) and at most 1.0 eV, which passes the limit of 3% that was set beforehand. On 58 measured first bands of closed shells, many with heavy atoms, G₀W₀ is off by a mean of 0.15 eV (1.3%) and at most 0.5 eV, which passes the limit of 3% that was set beforehand. Radicals' aren't checked.", "On 16 measured polarisabilities (of hydrides, halides, three metallocenes and OsO4), ωB97M-V is off by a mean of 0.31 Å³ (3.6%), which passes the limit of 6% that was set beforehand, as do its trends. Its mean signed error is -2.2%, and its largest is 0.93 Å³. Its differences between related molecules are 11% off, and 23 of the 23 that are clearly not zero have the right sign."], "vertical_ionisation_energy_eV": {"ωB97M-V": 10.24, "PBE0-D3(BJ)": 10.1, "r²SCAN-D4": 10.01, "B2GP-PLYP-D3(BJ)": 10.17, "CCSD(T)": 10.29}, "Hartree–Fock_orbitals_[binding_eV,kinetic_eV,electrons]": [[10.4, 18.9, 2, "moved to the ionisation energy"], [12.3, 23.4, 2], [13.4, 20.7, 2], [15.1, 20.6, 2], [15.5, 16.7, 2], [22.8, 12.5, 2], [30.2, 13.3, 2]], "BEB_cross_section_Å²": {"12 eV": 0.295, "15 eV": 1.14, "20 eV": 3.03, "30 eV": 5.45, "50 eV": 7.21, "70 eV": 7.4, "100 eV": 6.99, "200 eV": 5.28, "500 eV": 2.97, "1000 eV": 1.77}, "its_peak": {"eV": 65, "Å²": 7.41}, "BEB_rate_coefficient_for_Maxwellian_electrons_m³_per_s": {"kT = 2 eV": {"value": 1.8e-16, "with_the_methods'_highest_and_lowest_ionisation_energies": [1.8e-16, 2e-16]}, "kT = 3 eV": {"value": 1.6e-15, "with_the_methods'_highest_and_lowest_ionisation_energies": [1.6e-15, 1.7e-15]}, "kT = 5 eV": {"value": 1.1e-14, "with_the_methods'_highest_and_lowest_ionisation_energies": [1e-14, 1.1e-14]}, "kT = 10 eV": {"value": 5.5e-14, "with_the_methods'_highest_and_lowest_ionisation_energies": [5.4e-14, 5.6e-14]}}, "on_G₀W₀'s_levels": {"G₀W₀_levels_[binding_eV,kinetic_eV,electrons,make-up]": [[10.3, 19.7, 2, "45% P 3p, 35% Cl 3p"], [11.8, 23.6, 2, "82% Cl 3p"], [12.8, 20.1, 2, "71% Cl 3p, 23% P 3p"], [14.5, 20.6, 2, "55% Cl 3p, 26% P 3p"], [14.8, 16.6, 2, "42% P 3p, 39% H 1s"], [20.7, 12.8, 2, "46% P 3s, 26% H 1s"], [26.0, 13.2, 2, "75% Cl 3s"]], "BEB_cross_section_Å²": {"12 eV": 0.282, "15 eV": 1.29, "20 eV": 3.32, "30 eV": 5.96, "50 eV": 7.78, "70 eV": 7.95, "100 eV": 7.46, "200 eV": 5.6, "500 eV": 3.14, "1000 eV": 1.86}, "its_peak": {"eV": 64, "Å²": 7.97}, "BEB_rate_coefficient_for_Maxwellian_electrons_m³_per_s": {"kT = 2 eV": 2e-16, "kT = 3 eV": 1.7e-15, "kT = 5 eV": 1.2e-14, "kT = 10 eV": 6e-14}, "agreement": "Its first level, at 10.34 eV, is 1% above ωB97M-V's vertical ionisation energy. Its peak is 8% above that on Hartree–Fock's levels, and its rate at kT = 3 eV is 9% above theirs."}, "in_ωB97M-V": {"dipole_moment_D": 1.46, "mean_polarisability_Å³": 6.33}, "atoms_in_ωB97X-D3(BJ)_Å": "P 0.000 0.000 0.000; H 1.204 -0.603 -0.437; H 0.618 1.261 0.182; Cl 0.115 -0.614 1.963", "run_times": ["ωB97X-D3(BJ) relaxations of a neutral species, with its vibrations, and its single points in four functionals and with spin–orbit coupling, and its ions at that structure, its Hartree–Fock orbitals and its dipole in small fields, in PySCF (4 atoms): 43 s on 4 vCPUs (Intel Xeon).", "ωB97X-D3(BJ) single points of a neutral and its cation, with the neutral's Hartree–Fock orbitals and G0W0 levels, in PySCF (4 atoms): 14 s on 4 vCPUs (AMD EPYC)."]}